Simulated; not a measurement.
{"formula": "Ba3CaF8", "space_group": "I4/mmm", "property": "large polarons", "method": {"name": "r²SCAN, by Fröhlich's model and Feynman's solution of it, from the band masses, the Born charges and the vibrations at Γ", "program": "dft", "known_error": "In our tests on six simple semiconductors and halides, the electrons' coupling lay within 20% of the value that follows from measurements in five (listed by Devreese, arXiv:cond-mat/0004497) and was half of it in CuCl (whose measured phonon we took from memory), and holes, edges of d or f bands and compounds of Pb, Bi or Po weren't tested."}, "notes": ["Masses are in electron masses, at the polar phonons' energy from each band edge, and α is the Fröhlich coupling. The model leaves out short-range forces, which can trap a carrier whatever its α.", "Here k is in the reciprocal vectors of the cell that is given.", "The remaining notes are on the crystal's structure and ground state.", "The gap of a halide in r²SCAN is typically 25 to 35% too narrow, by our tests."], "structure": {"cell": {"a": 6.019, "c": 11.979}, "sites": [["Ba", "2a", 0, 0, 0], ["Ba", "4d", 0, 0.5, 0.25], ["Ca", "2b", 0, 0, 0.5], ["F", "16m", 0.2343, 0.2343, 0.382]], "relaxed_in": "r²SCAN", "starting_structure": "a calculated one from the Alexandria database"}, "values": {"electron_frohlich_coupling": null, "electron_polaron_binding_meV": null, "electron_polaron_mass_m_e": null, "hole_frohlich_coupling": null, "hole_polaron_binding_meV": null, "hole_polaron_mass_m_e": null, "mean_longitudinal_polar_phonon_meV": 45}, "ground_state": {"method": "r²SCAN", "program": "dft", "energy_above_hull_meV_per_atom": 38, "magnetic_order": "none"}, "notes_on_the_results": {"notes": ["ε∞ is 2.27 and ε₀ is 8.26, and 1/ε∞ − 1/ε₀, as a mean over directions, is 0.319. The longitudinal polar modes that screen most lie at about 46 meV.", "Electrons, at Γ: the conductivity mass is 0.70, and α uses ⟨√m⟩² = 0.71. Summed over the polar modes, α is 4.67, and with a mean phonon of 45 meV the length √(ħ/2mω) is 11.0 Å. The polaron is bound by 225 meV, and its mass is 2.4. None of these numbers for the electrons counts as a value, since in r²SCAN another valley at a point near the zone-boundary point k = (0, 0, 1), or a flat stretch of the band, lies within 0.05 eV of their edge, and the model leaves that out.", "Holes, at a point near k = (0.45, 0, 0.06): the conductivity mass is 1.1, and α uses ⟨√m⟩² = 3.5. Summed over the polar modes, α is 10.34, and with a mean phonon of 45 meV the length √(ħ/2mω) is 5.0 Å. The polaron is bound by 639 meV, and its mass is 40. With the band's anisotropy, the coupling is taken to add to the polaron's mass as α = 8.13 would in a round band. The polaron's binding and mass are unsure, since so strongly coupled a carrier may well trap itself and hop, which a large polaron's model doesn't describe. None of these numbers for the holes counts as a value, since in some directions their band turns back short of the energy at which its mass is fitted, which can make the conductivity mass several times too light, and since in r²SCAN another valley at the zone-boundary point k = (0.5, 0.5, 0), or a flat stretch of the band, lies within 0.05 eV of their edge, and the model leaves that out."]}, "run_times": {"this_property": ["r²SCAN DFPT Γ-point phonons, permittivity and Born charges with their ground state (12 atoms, 75 k-points, further k-points of its own for the field's response): 36 s on 16 vCPUs (Intel Xeon).", "r²SCAN single point with band energies, 8 runs (12 atoms, 75 k-points): from 4 s (bands at 4 k-points) to 14 s (bands at 14 k-points) on 4 vCPUs, summing to 68 s.", "r²SCAN single point with band energies (12 atoms, 75 k-points, bands at 197 k-points): 9 s on 16 vCPUs (AMD EPYC).", "Together these used 17 vCPU-minutes."]}}